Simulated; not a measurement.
{"formula": "BaSr3F8", "space_group": "Pm-3m", "property": "point defect", "of": {"defect": "Li on Sr's site"}, "method": {"name": "DD-RSH-CAM supercell at one k-point, with the atoms held where r²SCAN left them after a search in PBEsol, and corrected for its size", "program": "VASP 6.6.1, with our DFT code for the band gap and the permittivities, and pydefect 0.10.1 for the correction", "known_error": "Four deep acceptors' levels were 0.4 to 1.2 eV deeper than measured."}, "notes": ["Charges from +1 to −1 were calculated, in a supercell of 48 atoms whose images lie 10.2 Å apart. There, at one mean-value k-point, away from Γ, VASP relaxed eleven defect structures with PBEsol, and then, with r²SCAN, the best at each charge that the defect held. A relaxation stops, often at its first step in the second functional, once it is predicted to gain under 4 meV more in the first or 8 meV in the second, and that gain is counted. One that runs out of steps may have up to 50 meV left. The size correction (after Kumagai and Oba) uses a static permittivity of 7.0.", "This Li has no valence electron left to give once the defect's charge is −1, so at +1 the further holes are on the host's atoms. Only the nearest neighbours are listed, so longer bonds may be left out.", "In our tests on seven alkali halides, DD-RSH-CAM's gap was within 0.45 eV of the measured one in five, and 0.8 and 1.3 eV too wide in the two fluorides. So this gap may be too wide, and levels may lie nearer one edge or both than is given.", "The remaining notes are on the crystal's structure and ground state.", "The gap of a halide in r²SCAN is typically 25 to 35% too narrow, by our tests."], "caution": "Some of these results are doubtful; see the notes after them.", "structure": {"cell": {"a": 5.894}, "sites": [["Ba", "1a", 0, 0, 0], ["Sr", "3c", 0, 0.5, 0.5], ["F", "8g", 0.2574, 0.2574, 0.2574]], "relaxed_in": "r²SCAN", "starting_structure": "a calculated one from the Alexandria database"}, "values": {"host_band_gap_eV": 12.48, "stable_charges": [1, -1], "transition_levels": [{"charges": "+1/-1", "above_valence_band_eV": 3.38, "below_conduction_band_eV": 9.11}]}, "ground_state": {"method": "r²SCAN", "program": "our DFT code", "energy_above_hull_meV_per_atom": 14, "magnetic_order": "none"}, "notes_on_the_results": {"notes": ["VASP then ran DD-RSH-CAM on three of the defect's structures and on the perfect cell, with the atoms held. Those are the states that were stable in r²SCAN or might become so, and the hybrid hasn't tested any other charge. The valence-band top is the perfect cell's highest level, moved by r²SCAN's step from its k-point to the true top, and the gap of 12.5 eV is DD-RSH-CAM's by our DFT code. DD-RSH-CAM's share of exact exchange falls from 100% at short range to 46% at long range, which is the inverse of the crystal's electronic permittivity, and is half way between at 0.3 Å.", "As the Fermi level rises through the gap, the defect's charge goes from +1 to −1. (+1/−1) lies 3.38 eV above the valence-band top and 9.11 eV below the conduction-band bottom. It takes more than one electron at once (negative U), and there the charge 0 lies 0.84 eV higher.", "Counting from the valence-band top, the study from r²SCAN's energies, in HSE06's gap of 8.6 eV, has (+1/0) at 1.17 eV; (0/−1) at 1.38 eV. That puts (+1/0) 7.46 eV and (0/−1) 7.24 eV below HSE06's conduction-band bottom.", "At a charge of −1, it has 4 F at 2.03 to 2.11 Å, where Sr had 8 F at 2.53 Å (of which 4 F are now 3.35 to 3.41 Å away), and lies 0.9 Å off the site. At a charge of +1, it has 5 F at 1.96 to 2.43 Å, where Sr had 8 F at 2.53 Å (of which 3 F are now 2.96 to 3.57 Å away), and lies 1.1 Å off the site, and one F atom has moved 1.6 Å towards the defect's site, and two F have formed a bond of 1.68 Å.", "At a charge of +1, DD-RSH-CAM leaves a force of 1.6 eV/Å, net of any in the perfect cell, on an atom, so that state might gain up to some tenths of an eV by relaxing.", "Not every starting structure settled in the search for a distortion that traps a hole at a charge of −1, so a lower state at a charge of 0 may have been missed."]}, "run_times": {"this_property": ["Our DFT code, r²SCAN DFPT permittivity and Born charges with their ground state (12 atoms, 54 k-points, further k-points of its own for the field's response): 18 s on 4 vCPUs (AMD EPYC).", "Our DFT code, RPA@r²SCAN dielectric matrix at one q-point with its ground state (12 atoms, 4 k-points, 854 empty bands, 150 eV screening cutoff): 18 s on 16 vCPUs (Intel Xeon).", "Our DFT code, DD-RSH-CAM single point (12 atoms, 32 k-points): 20 s on 16 vCPUs (Intel Xeon).", "Our DFT code, r²SCAN single point (12 atoms, 54 k-points): 6 s on 4 vCPUs (AMD EPYC).", "Our DFT code, HSE06 single point (12 atoms, 32 k-points): 12 s on 16 vCPUs (AMD EPYC).", "Our DFT code, r²SCAN single point with band energies (12 atoms, 5×5×5 k-mesh, bands at 4 k-points): 7 s on 4 vCPUs (AMD EPYC).", "Our DFT code, r²SCAN DFPT Γ-point phonons, permittivity and Born charges with their ground state (12 atoms, 54 k-points, further k-points of its own for the field's response): 15 s on 16 vCPUs (AMD EPYC).", "pydefect, finite-size charge corrections, 18 runs: 2 to 3 s each on 4 vCPUs (AMD EPYC), summing to 45 s.", "Its runs, timed or not, include those on the perfect crystal, and the semilocal search for the defect's structures."]}}